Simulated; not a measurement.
{"material": "amorphous Al₂SiO₅", "defect": "Cu in place of Al", "method": "These results are calculated by density functional theory, in the hybrid HSE06 unless a key names another functional. The film is modelled by 6 periodic cells, with no surface, which were chosen from 8 for a low energy, a wide gap and few dangling bonds. First the learned potential PET-MAD-S 1.6 quenched them from the melt at about 70 K/ps, with springs to keep hot anions from pairing. r²SCAN then aged each by keeping whichever of over 100 local disturbances lowered it, and r²SCAN+rVV10 relaxed it to zero stress. Plain r²SCAN then relaxed its atoms once more. Each site is a random Al atom of a cell. The film only relaxes about the defect, and isn't melted or annealed with it, so an impurity that was there during growth may be bonded otherwise. Our plane-wave PAW DFT code relaxed each charge at fixed volume and spin, first in r²SCAN (500 eV) from distorted starts and from the neighbouring charges' structures, and then in HSE06 (450 eV) from the best of those, at the k-point (¼, ¼, ¼), with Γ too for the band edges. Spin–orbit coupling and zero-point motion are left out. Charged cells have Kumagai and Oba's correction, and vertical levels that of Gake et al., both in our own code, with the film's dielectric constants from perturbation theory in r²SCAN, at Γ in one to three of its cells. A carrier that is trapped away from the defect gets a point charge of its own, even in a neutral cell. Where such a neutral has one pair and no spin, the defect's point charge is shifted by the dipole of the ions' moves. With a distant carrier the correction is rough, and can be off by more than the error stated below.", "known_error": "In our tests, mostly on vacancies, H and main-group guests in oxides and nitrides, a site's thermodynamic level in HSE06 moved by 0.05 eV in VASP at the same structures (root mean square), by 0.2 in a cell four times as large, and by 0.2 with 60% more starts, which moved a mean of six sites by 0.1. Most hardly moved, and a few by 1 eV or more. Those starts moved HSE06's vertical levels by 0.4 eV, and formation energies in both HSE06 and r²SCAN by 0.2, apart from two sites in Si₃N₄. Where we compared them, HSE06's gaps of such cells lay from about 1.5 eV under measured ones (SiO₂ and AlN) to about 1 over (Nb₂O₅), so whether a level near an edge is in a real film's gap isn't settled.", "check_against_measurements": "In HSE06, eleven vertical levels in amorphous oxides were 0.9 eV from measured absorption, photoemission and detrapping energies (root mean square), which misses our bar of 0.6, though an absorption also has the attraction that these leave out. The error in a change was 1.2 eV, against 2.1 for predicting none. HSE06's thermodynamic levels in two silicate glasses failed against redox potentials in melts: under 80% of pairs were in order, and changes were worse than predicting none. A melt compensates each charge and these cells don't, and the errors follow the defect's charge, by about 1 eV for each unit.", "warnings": ["Some of these results are doubtful; see the notes after them."], "definitions": "A level is the Fermi level at which two relaxed charges are equal in energy, whatever barrier lies between them. A vertical level keeps the atoms of its first charge, and has no attraction between electron and hole. Each method's edges are its own highest filled and lowest empty levels of the same cell with nothing added. They can be tail states, and they and the film's own traps can lie on the miscoordinated atoms that a fast quench leaves. U is the level at which a charge gains an electron less that at which it loses one. It is given only at sites where every carrier is on or beside the defect, and the spin on the Cu changes in both steps with no bond between anions made or broken, so its mean needn't be the difference of the mean levels. A carrier counts as spread if under about half of it lies in a sphere of 15 atoms' volume. So small a cell can't hold a shallow, hydrogen-like state. A state with no unpaired electron is spin-restricted. Some vertical levels' final states were also tried with two unpaired electrons, of parallel or opposed spins, and the lowest that is on or beside the defect counts. Each method has its own state of each charge, which is the lowest that it found before any correction, except that one with a spread carrier has to be 0.7 eV lower to count, and one with a carrier trapped elsewhere 0.5 eV. Charges that weren't tried can be lower, as the film itself can trap further carriers. A bond is any contact within 0.45 Å of the covalent radii's sum that no third atom bridges at over 80°. But two cations, or two anions, that have two N or O neighbours in common count as bonded only if they share a filled orbital near the gap. Formation energies have the Fermi level at the method's own valence edge, and exchange atoms with fcc Cu and fcc Al. They leave out what the glass itself gained, where undoing the defect shows a gain. If the Cu held all the change, its formal valence would be the charge plus 3. An atom's spin or share is that in its Voronoi cell. Where a state lists contacts between the film's cations, two that have an N or O neighbour in common appear only if they share a filled orbital near the gap. A real bond can be missing from that list.", "charges_tried": ["+1", "0", "−1", "−2"], "site": "5 of 6", "place_angstrom": [0.05, 7.91, 0.75], "bonds_of_the_Al_that_was_there_in_r2scan": "O at 1.75, O at 1.76, O at 1.79, O at 1.83 Å", "the_host_cells_atoms_by_number_of_bonds_in_r2scan": {"Al": {"4": 16, "5": 10, "6": 2}, "O": {"2": 27, "3": 42, "4": 1}, "Si": {"4": 12, "5": 2}}, "structure_before_relaxing_made_from_the_r2scan_host": {"lattice_angstrom": [[11.009, -0.311, -0.228], [-0.307, 11.011, 0.206], [-0.23, 0.211, 10.823]], "positions_angstrom": {"Al1": [6.0, 6.7, 10.81], "Al2": [8.06, 6.81, 1.91], "Al3": [0.37, 4.8, 1.29], "Al4": [4.64, 6.06, 7.25], "Al5": [0.9, 2.07, 6.9], "Al6": [4.63, 9.27, 8.98], "Al7": [7.12, 8.75, 8.77], "Al8": [1.11, 8.43, 4.56], "Al9": [6.62, 0.71, 7.56], "Al10": [6.3, 3.85, 6.67], "Al11": [0.59, 6.85, 8.9], "Al12": [3.4, 9.08, 6.55], "Al13": [-0.31, 6.62, 5.74], "Al14": [2.68, 6.53, 0.57], "Al15": [4.84, 7.39, 2.57], "Al16": [1.22, 1.0, 9.64], "Al17": [4.71, 1.25, 10.15], "Al18": [0.21, 3.63, 4.38], "Al19": [6.1, 2.86, 4.04], "Al20": [9.0, 5.83, 9.9], "Al21": [4.12, 9.52, 1.2], "Al22": [1.09, 2.27, 1.63], "Al23": [0.47, 10.27, 6.88], "Al24": [3.29, 3.5, 5.77], "Al25": [4.14, 1.19, 2.29], "Al26": [9.71, 8.65, 3.17], "Al27": [2.98, 5.96, 4.7], "O28": [5.08, 4.39, 8.02], "O29": [6.64, 10.28, 4.28], "O30": [3.37, 5.22, 1.55], "O31": [9.57, 10.31, 3.63], "O32": [1.33, 3.64, 0.29], "O33": [3.64, 7.84, 1.3], "O34": [0.73, 3.86, 2.71], "O35": [11.27, 4.82, 8.83], "O36": [3.42, 10.2, 7.92], "O37": [9.53, 7.81, 12.54], "O38": [-0.74, 7.38, 10.05], "O39": [7.59, 7.9, 7.38], "O40": [7.44, 3.87, 5.0], "O41": [5.1, 1.23, 8.37], "O42": [0.92, 9.38, 3.14], "O43": [0.21, 7.14, 7.27], "O44": [4.15, 7.03, 4.07], "O45": [3.03, 1.08, 9.53], "O46": [4.92, 1.11, 3.83], "O47": [6.05, 10.01, 8.21], "O48": [10.23, 1.93, 3.92], "O49": [1.41, 6.71, 4.77], "O50": [5.23, 3.67, 2.74], "O51": [3.39, 5.31, 6.29], "O52": [10.36, 1.86, 0.96], "O53": [8.44, 0.55, 7.99], "O54": [6.32, 5.76, 6.58], "O55": [4.77, 2.99, 10.34], "O56": [8.71, 6.09, 5.76], "O57": [4.83, 5.66, 10.19], "O58": [2.82, 4.45, 9.2], "O59": [7.4, 10.8, 1.78], "O60": [1.57, 0.4, 7.8], "O61": [1.4, 3.33, 5.67], "O62": [1.69, 9.21, 6.05], "O63": [8.33, 5.56, 3.1], "O64": [8.27, 5.51, 8.35], "O65": [9.5, 4.51, 11.1], "O66": [4.2, 7.79, 7.51], "O67": [3.07, 4.32, 4.02], "O68": [7.25, 2.01, 3.01], "O69": [2.05, 7.24, 9.79], "O70": [1.07, 2.61, 8.75], "O71": [1.05, 0.82, 2.86], "O72": [1.0, 6.44, 1.28], "O73": [7.39, 2.65, 7.45], "O74": [6.27, 0.85, 5.9], "O75": [1.58, 0.84, 0.61], "O76": [9.24, 2.78, 9.27], "O77": [4.27, 9.83, 5.28], "O78": [5.08, 3.29, 5.51], "O79": [5.79, 8.08, 9.75], "O80": [0.28, 11.6, 5.72], "O81": [7.87, 8.38, 2.93], "O82": [10.21, 4.68, 4.69], "O83": [-0.73, 11.54, 9.81], "O84": [3.08, 2.0, 6.83], "O85": [10.14, 2.19, 6.81], "O86": [8.45, 9.37, 9.63], "O87": [7.81, 2.2, 0.4], "O88": [6.2, 6.7, 1.74], "O89": [7.98, 6.28, 0.12], "O90": [10.38, 7.8, 4.56], "O91": [9.98, 9.68, 7.44], "O92": [5.42, 9.14, 2.36], "O93": [0.95, 9.41, 0.73], "O94": [3.01, 2.53, 2.1], "O95": [3.02, 10.62, 2.09], "O96": [5.51, 1.0, 1.14], "O97": [4.38, 10.29, 10.47], "Si98": [3.69, 4.0, 2.53], "Si99": [7.77, 6.37, 7.09], "Si100": [7.14, 1.33, 1.6], "Si101": [8.93, 2.17, 7.82], "Si102": [6.91, 9.68, 2.84], "Si103": [8.55, 4.94, 4.53], "Si104": [4.4, 4.27, 9.52], "Si105": [9.3, 10.37, 8.72], "Si106": [1.29, 10.52, 1.91], "Si107": [3.41, 0.83, 7.93], "Si108": [1.3, 4.02, 9.49], "Si109": [9.34, 2.64, 0.05], "Si110": [5.34, 10.96, 4.97], "Si111": [10.85, 0.48, 3.82], "Cu112": [0.05, 7.91, 0.75]}}, "gap_in_hse06_ev": 5.68, "gap_in_r2scan_ev": 4.56, "levels": [{"charges": "+1/0", "above_valence_edge_in_hse06_ev": 0.58, "below_conduction_edge_in_hse06_ev": 5.1, "above_valence_edge_in_r2scan_ev": -0.08, "notes_on_hse06": ["Here the spin changes on the atoms beside the Cu, and hardly on the Cu itself."]}, {"charges": "0/−1", "above_valence_edge_in_hse06_ev": 1.53, "below_conduction_edge_in_hse06_ev": 4.15, "above_valence_edge_in_r2scan_ev": 1.31}, {"charges": "−1/−2", "above_valence_edge_in_hse06_ev": 3.61, "below_conduction_edge_in_hse06_ev": 2.07, "above_valence_edge_in_r2scan_ev": 2.69}], "vertical_levels": [{"from_charge": "+1", "to_charge": "0", "above_valence_edge_in_hse06_ev": 1.6, "below_conduction_edge_in_hse06_ev": 4.08}, {"from_charge": "0", "to_charge": "−1", "above_valence_edge_in_hse06_ev": 2.87, "below_conduction_edge_in_hse06_ev": 2.81}, {"from_charge": "−1", "to_charge": "0", "above_valence_edge_in_hse06_ev": 0.17, "below_conduction_edge_in_hse06_ev": 5.51}, {"from_charge": "−1", "to_charge": "−2", "above_valence_edge_in_hse06_ev": 5.52, "below_conduction_edge_in_hse06_ev": 0.16}, {"from_charge": "−2", "to_charge": "−1", "above_valence_edge_in_hse06_ev": 2.13, "below_conduction_edge_in_hse06_ev": 3.55}], "u_by_charge_in_hse06_ev": {"−1": 2.08}, "gained_by_the_glass_itself_in_hse06_ev": 0.02, "gained_by_the_glass_itself_in_r2scan_ev": 0.04, "states_in_hse06": [{"charge": "+1", "unpaired_electrons": 1, "carriers": "on or beside the defect", "lowest_of_the_charges_tried_at_fermi_levels": "below 0.58 eV", "formation_energy_in_r2scan_ev": 7.82, "correction_included_in_hse06_ev": 0.34, "bonds_of_the_added_Cu": "O at 1.82, O at 1.87, O at 1.90, O at 1.91 Å", "atoms_with_most_spin": [{"atom": "Cu112", "spin": 1.03}, {"atom": "O93", "spin": -0.63, "from_the_added_atom_angstrom": 1.9, "bonds": "Si at 1.68, Cu at 1.91 Å"}, {"atom": "O42", "spin": -0.28, "from_the_added_atom_angstrom": 3.4, "bonds": "Si at 1.70, Al at 1.72 Å"}, {"atom": "O37", "spin": 0.25, "from_the_added_atom_angstrom": 1.9, "bonds": "Al at 1.80, Cu at 1.87, Al at 1.90 Å"}], "other_minima": [{"uncorrected_energy_over_this_in_hse06_ev": 0.05, "unpaired_electrons": 3}, {"uncorrected_energy_over_this_in_hse06_ev": 0.23, "unpaired_electrons": 1}], "unpaired_electrons_tried_in_either_method": [1, 3], "starts": {"HSE06": 7, "r²SCAN": 24}, "largest_force_ev_per_angstrom": 0.021, "relaxed_positions_of_atoms_that_moved_over_0.15_angstrom": {"Al1": [5.88, 6.69, 10.67], "Al2": [7.91, 6.72, 1.84], "Al3": [0.21, 4.76, 1.32], "Al4": [4.63, 6.06, 7.49], "Al11": [0.42, 6.84, 8.87], "Al14": [2.49, 6.65, 0.69], "Al20": [8.84, 5.67, 9.89], "Al25": [4.3, 1.5, 2.25], "Al26": [9.53, 8.57, 3.17], "O28": [4.92, 4.01, 7.86], "O31": [9.7, 10.23, 3.58], "O33": [3.51, 7.96, 1.28], "O37": [9.35, 7.82, 12.47], "O38": [-0.96, 7.23, 10.0], "O42": [1.39, 9.45, 3.21], "O50": [5.08, 3.4, 2.63], "O54": [6.25, 5.66, 6.73], "O57": [4.96, 5.74, 9.52], "O64": [8.28, 5.35, 8.29], "O69": [1.67, 7.42, 9.97], "O72": [0.85, 6.4, 1.42], "O83": [-0.63, 11.41, 9.87], "O87": [7.84, 2.07, 0.31], "O88": [6.03, 6.64, 1.61], "O89": [7.82, 6.15, 0.08], "O93": [0.83, 9.49, 1.14], "O95": [3.14, 10.87, 2.06], "Si104": [4.39, 4.18, 9.37], "Si106": [1.46, 10.73, 2.1], "Cu112": [-0.04, 7.88, 0.62]}}, {"charge": "0", "unpaired_electrons": 2, "carriers": "on or beside the defect", "lowest_of_the_charges_tried_at_fermi_levels": "above 0.58 eV and below 1.53 eV", "formation_energy_in_r2scan_ev": 7.73, "bonds_of_the_added_Cu": "O at 1.80, O at 1.86, O at 1.91, O at 1.94 Å", "atoms_with_most_spin": [{"atom": "Cu112", "spin": 1.01}, {"atom": "O93", "spin": 0.49, "from_the_added_atom_angstrom": 1.8, "bonds": "Si at 1.68, Cu at 1.80 Å"}, {"atom": "O37", "spin": 0.16, "from_the_added_atom_angstrom": 1.9, "bonds": "Al at 1.78, Cu at 1.86, Al at 1.88 Å"}, {"atom": "O72", "spin": 0.14, "from_the_added_atom_angstrom": 1.9, "bonds": "Al at 1.74, Al at 1.79, Cu at 1.94 Å"}], "other_minima": [{"uncorrected_energy_over_this_in_hse06_ev": 0.47, "unpaired_electrons": 0}], "unpaired_electrons_tried_in_either_method": [0, 2], "starts": {"HSE06": 2, "r²SCAN": 25}, "largest_force_ev_per_angstrom": 0.051, "relaxed_positions_of_atoms_that_moved_over_0.15_angstrom": {"Al1": [5.94, 6.67, 10.66], "Al4": [4.63, 6.05, 7.5], "Al14": [2.53, 6.6, 0.63], "Al25": [4.25, 1.43, 2.25], "Al26": [9.54, 8.58, 3.22], "O28": [4.92, 4.0, 7.84], "O38": [-0.85, 7.26, 9.96], "O42": [1.29, 9.46, 3.23], "O50": [5.1, 3.4, 2.63], "O54": [6.26, 5.67, 6.73], "O57": [5.0, 5.71, 9.53], "O81": [7.75, 8.3, 2.97], "O88": [6.08, 6.63, 1.59], "O93": [0.85, 9.54, 0.91], "O95": [3.1, 10.82, 2.05], "Si104": [4.42, 4.16, 9.36], "Si106": [1.39, 10.64, 2.05]}}, {"charge": "−1", "unpaired_electrons": 1, "carriers": "on or beside the defect", "lowest_of_the_charges_tried_at_fermi_levels": "above 1.53 eV and below 3.61 eV", "formation_energy_in_r2scan_ev": 9.04, "correction_included_in_hse06_ev": 0.18, "bonds_of_the_added_Cu": "O at 1.89, O at 1.95, O at 2.07, O at 2.13 Å", "atoms_with_most_spin": [{"atom": "Cu112", "spin": 0.82}], "other_minima": [{"uncorrected_energy_over_this_in_hse06_ev": 0.4, "unpaired_electrons": 1}], "unpaired_electrons_tried_in_either_method": [1], "starts": {"HSE06": 2, "r²SCAN": 15}, "largest_force_ev_per_angstrom": 0.03, "relaxed_positions_of_atoms_that_moved_over_0.15_angstrom": {"Al4": [4.62, 6.05, 7.5], "Al21": [3.61, 9.48, 1.05], "Al25": [4.28, 1.4, 2.3], "O28": [4.9, 4.01, 7.83], "O30": [3.52, 5.14, 1.39], "O50": [5.13, 3.37, 2.66], "O54": [6.29, 5.65, 6.78], "O57": [5.0, 5.68, 9.54], "O72": [1.05, 6.33, 1.38], "O83": [-0.67, 11.38, 9.86], "O88": [6.14, 6.61, 1.61], "O92": [5.31, 9.15, 2.23], "O93": [1.71, 9.5, 0.73], "O95": [3.12, 10.83, 2.21], "Si102": [6.76, 9.66, 2.73], "Si104": [4.4, 4.14, 9.36], "Si106": [1.46, 10.65, 1.98], "Cu112": [0.15, 8.15, 0.76]}}, {"charge": "−2", "unpaired_electrons": 0, "carriers": "on or beside the defect", "lowest_of_the_charges_tried_at_fermi_levels": "above 3.61 eV", "formation_energy_in_r2scan_ev": 11.73, "correction_included_in_hse06_ev": 0.63, "bonds_of_the_added_Cu": "O at 1.98, O at 2.02, O at 2.04 Å", "unpaired_electrons_tried_in_either_method": [0, 2], "starts": {"HSE06": 1, "r²SCAN": 16}, "largest_force_ev_per_angstrom": 0.014, "relaxed_positions_of_atoms_that_moved_over_0.15_angstrom": {"Al1": [5.96, 6.65, 10.63], "Al4": [4.58, 6.1, 7.47], "Al8": [0.46, 7.51, 2.89], "Al11": [0.54, 6.65, 8.81], "Al13": [0.02, 6.72, 5.49], "Al14": [2.5, 6.47, 0.6], "Al15": [4.77, 7.43, 2.38], "Al16": [1.39, 0.71, 9.77], "Al21": [3.63, 9.54, 0.91], "Al22": [1.03, 2.28, 1.77], "Al26": [9.53, 8.7, 3.13], "O28": [4.83, 4.05, 7.79], "O29": [6.53, 10.19, 4.13], "O31": [9.62, 10.26, 3.83], "O33": [3.48, 7.79, 1.21], "O35": [11.26, 4.61, 8.74], "O37": [9.51, 7.6, 12.64], "O38": [-0.8, 7.2, 9.8], "O39": [7.63, 7.78, 7.5], "O42": [0.68, 9.28, 2.52], "O43": [0.32, 6.86, 7.13], "O44": [4.25, 7.0, 3.92], "O45": [3.14, 1.21, 9.58], "O49": [1.39, 6.61, 4.28], "O51": [3.39, 5.47, 6.27], "O54": [6.22, 5.69, 6.77], "O55": [5.01, 3.07, 10.3], "O56": [8.51, 6.14, 5.71], "O57": [4.96, 5.72, 9.52], "O58": [2.82, 4.29, 9.35], "O60": [1.68, 0.33, 7.9], "O62": [1.67, 9.08, 6.28], "O63": [8.18, 5.5, 3.08], "O64": [8.24, 5.31, 8.3], "O69": [1.98, 6.93, 9.77], "O70": [1.07, 2.45, 8.87], "O72": [0.97, 6.36, 1.57], "O74": [6.4, 0.77, 5.85], "O75": [1.51, 0.96, 0.69], "O80": [0.39, 11.63, 5.84], "O81": [7.77, 8.41, 2.7], "O83": [-0.61, 11.34, 9.92], "O88": [6.1, 6.62, 1.56], "O90": [10.35, 7.57, 4.16], "O92": [5.28, 9.14, 2.12], "O93": [1.92, 9.85, 0.31], "O95": [3.05, 10.68, 2.27], "Si102": [6.71, 9.66, 2.65], "Si104": [4.41, 4.15, 9.35], "Si106": [1.41, 10.58, 1.81], "Si108": [1.27, 3.88, 9.56], "Cu112": [-1.04, 8.51, 0.25]}}], "notes_on_the_results": {"warnings": ["HSE06 often shares a hole between two O in silica, as at five of our six sites of Al there, where spin resonance finds it on one."]}}